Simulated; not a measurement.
{"formula": "NiSO4·H2O", "space_group": "C2/c", "property": "the elastic constants, and the bulk, shear and Young's moduli", "method": {"name": "small strains, starting from the crystal as relaxed in rVV10", "program": "VASP 6.6.1", "run_in": "rVV10", "as_run": ["VASP strained the relaxed crystal, in rVV10."], "by_quantity": ["bulk modulus: rVV10, Hill's mean"], "in_general": "The cell is strained slightly along each independent direction, its atoms are relaxed, and the elastic constants are read from the stresses, in the ground state's own method and magnetic order. The moduli are Hill's means for a dense polycrystal at 0 K. They say how a perfect crystal gives at first, and nothing of when it yields or breaks. Our DFT code, VASP or ABINIT gives the forces and stresses, and our own scripts fit the constants to them. Outside our DFT code they also relax the atoms, and they correct VASP's stress for its cutoff."}, "notes": ["VASP strained the relaxed crystal, in rVV10."], "values": {"bulk_modulus_in_GPa": 69, "shear_modulus_in_GPa": 32, "Young's_modulus_in_GPa": 83}, "structure": {"cell": {"a": 6.83, "b": 7.68, "c": 7.455, "beta": 117.17}, "sites": [["Ni", "4c", 0.25, 0.25, 0], ["H", "8f", 0.0875, 0.0434, 0.7035], ["S", "4e", 0, 0.4079, 0.25], ["O", "4e", 0, 0.8803, 0.25], ["O", "8f", 0.0108, 0.2977, 0.0903], ["O", "8f", 0.2028, 0.4773, 0.84]], "relaxed_in": "rVV10", "starting_structure": "a measured one from the Crystallography Open Database"}, "notes_on_the_results": {"notes": ["Elastic constants in GPa (atoms relaxed under strains of about 1%, x along a and y in the plane of a and b): C₁₁ = 171, C₁₂ = 70.8, C₁₃ = 43.8, C₂₂ = 97.1, C₂₃ = 37.9, C₃₃ = 97.3, C₄₄ = 36.9, C₅₅ = 41.9, C₆₆ = 21.3, C₁₅ = −28.8, C₂₅ = −7.2, C₃₅ = −7.6, C₄₆ = 5.3.", "A polycrystal, by Hill's mean: bulk modulus 69.5 GPa, shear modulus 31.9 GPa, Young's modulus 82.9 GPa, Poisson's ratio 0.30."]}, "run_times": {"this_calculation": ["The learned potential PET-OMat, finite-difference Hessian to precondition DFT's relaxation, 9 runs (18 atoms): 10 to 13 s each on 4 vCPUs (AMD EPYC), summing to 1.7 min.", "VASP, rVV10 relaxation in a fixed cell for the elastic constants, 9 runs (18 atoms, 128 k-points, spin-polarised): from 4.2 min (2 steps) to 15 min (6 steps) on 32 vCPUs, summing to 73 min.", "Together these used 39 vCPU-hours."]}}